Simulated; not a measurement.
{"formula": "NiAl2TeO6", "space_group": "C2/c", "property": "band gap", "method": {"name": "HSE06, without phonons or spin–orbit coupling, but for the values that name the coupling", "program": "dft", "known_error": "In our tests on 44 magnetic insulators of 3d metals, HSE06 missed the measured gap, mostly an edge of absorption, by 0.7 eV on average, and was usually too wide."}, "notes": ["Whether the gap is direct is judged in the zone of the magnetic cell, which is twice as large as the crystal's primitive cell and folds its bands.", "Excitations within a partly filled d shell can absorb light far below this gap.", "That is with the moments along c, and is only an estimate, since a magnet's band edges may be other states in the two methods.", "The remaining notes are on the crystal's structure and ground state.", "r²SCAN+U can choose the wrong magnetic order, or give one to a crystal that really has none."], "caution": "The crystal's structure or ground state is in some doubt; see the notes after the results.", "structure": {"cell": {"a": 10.09, "b": 8.578, "c": 5.442, "beta": 104.08}, "sites": [["Ni", "4e", 0, 0.0906, 0.25], ["Al", "8f", 0.2089, 0.4047, 0.2636], ["Te", "4e", 0, 0.7178, 0.25], ["O", "8f", 0.105, 0.1083, 0.6447], ["O", "8f", 0.1196, 0.2391, 0.1136], ["O", "8f", 0.1641, 0.4447, 0.5443]], "relaxed_in": "r²SCAN+U (U = 2.4 eV on Ni)", "starting_structure": "a calculated one from the Alexandria database"}, "values": {"band_gap_eV": 3.9, "gap_type": "indirect", "least_direct_gap_eV": 3.96, "band_gap_with_spin_orbit_eV": 3.88, "sizes_of_the_largest_moments_within_atomic_spheres_μB": {"Ni": 1.72}}, "ground_state": {"method": "r²SCAN+U", "program": "dft", "energy_above_hull_meV_per_atom": 70, "band_gap_eV": 3.01, "band_gap_with_spin_orbit_eV": 2.99, "magnetic_order": "antiferromagnetic", "kind_of_order_is_decided_in_this_method": false}, "notes_on_the_results": {"notes": ["The gap with spin–orbit coupling is HSE06's, less the 0.02 eV that the coupling takes from the gap in r²SCAN+U on this structure.", "The remaining notes are on the crystal's structure and ground state.", "The magnetic order is undecided, since the lowest states are too close to rank with confidence."]}, "run_times": {"this_property": ["HSE06 single point with band energies (40 atoms, 16 k-points, bands at 4 k-points, spin-polarised): 72 s on 16 vCPUs (AMD EPYC)."]}}